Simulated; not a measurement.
{"formula": "Ca4YAg5", "space_group": "P4/mmm", "property": "Bader charges", "method": {"name": "r²SCAN, with Bader's analysis of the density", "program": "our DFT code", "known_error": "In our tests on over 100 crystals, our DFT code's and VASP's mean charges of an element differed by 0.01 e in the median, and by about 0.3 e at most, in perchlorates, where our DFT code's match a calculation with all the electrons."}, "notes": ["Sites are numbered by element in the order of the structure's list, and are given only where an element's atoms differ by 0.05 e or more.", "A Bader charge is not an oxidation state: in a salt it's usually smaller, and in an alloy it also counts how the atoms share the space.", "Our own script averages the atoms' charges, and gives any maximum of the density on a bond between two like atoms of a non-metal or metalloid to those atoms.", "Electrons between the atoms, as in an electride, count as an atom's unless the density has a maximum there."], "structure": {"cell": {"a": 3.666, "c": 18.446}, "sites": [["Ca", "2g", 0, 0, 0.1981], ["Ca", "2g", 0, 0, 0.3998], ["Y", "1a", 0, 0, 0], ["Ag", "1d", 0.5, 0.5, 0.5], ["Ag", "2h", 0.5, 0.5, 0.0913], ["Ag", "2h", 0.5, 0.5, 0.3004]], "relaxed_in": "r²SCAN", "starting_structure": "a calculated one from the Alexandria database"}, "values": {"mean_charges_e": {"Ca": 1.34, "Y": 1.6, "Ag": -1.39}, "charges_of_unlike_sites_e": {"Ag1": -1.33, "Ag2": -1.47, "Ag3": -1.34}, "mean_basin_volumes_Å3": {"Ca": 15.2, "Y": 17.0, "Ag": 34.0}}, "ground_state": {"method": "r²SCAN", "program": "our DFT code", "energy_above_hull_meV_per_atom": 25, "magnetic_order": "none"}, "run_times": {"this_property": ["Our DFT code, r²SCAN single point with Bader charges (10 atoms, 392 k-points): 31 s on 4 vCPUs (AMD EPYC)."]}}